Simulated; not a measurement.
{"step": "MoOF4* → MoOF3* + F*", "covered_by": "CO*, 12 in the cell, or 10.7 a nm²", "face": "Mo(110)", "about": "Part of a network of reactions for the thermal atomic layer deposition of Mo on itself. The slab was cut from the crystal at rev-vdW-DF2's lattice (a = 3.149 Å), and is 6.7 Å thick, with its lowest 50% of atoms held. In rev-vdW-DF2's tests of this slab with Cl, CO and an adatom, a finer k-mesh than the energies' moved an energy of adsorption by up to 0.03 eV (1.5%), a wider cell (where the site was the same) by 0.02 eV (0.8%), and more held layers by 0.02 eV (0.9%), where the percentages are of those energies' mean size. ", "method": "Plane-wave PAW DFT in our DFT code. rev-vdW-DF2 made the structures and vibrations, from starts that learned potentials proposed, and r²SCAN+rVV10, optB88-vdW and RPBE are single points on those structures. optB88-vdW is close kin to rev-vdW-DF2, so their agreement shows little. RPBE has no dispersion, so it binds large fragments too weakly, to the slab and to each other. A star marks what is adsorbed. Energies are electronic, with no zero-point energy unless they say so. PET-MAD ran with D3 dispersion. The slab is Mo64, with its lowest 32 atoms held, in a cell of 1.12 nm² by 25 Å, with a dipole correction. Its k-mesh is 2×2 shifted for structures and 3×3 for energies, which are extrapolated from a Gaussian smearing of 0.2 eV. Each energy had a search for lower electronic states. rev-vdW-DF2's also tested for a magnet, and the other methods have spin only where it found one. In a bond or a structure the slab's atoms are marked (s) and the layer's (l), and z is from the slab's highest atom under the layer alone. Atoms count as bonded within 1.22 times the sum of their covalent radii plus 0.1 Å, and hollows of different stacking aren't told apart. Wavenumbers are with the slab held still, so by the reduced mass the stretch of a bond to one of its atoms is too low, by up to about half where that atom is much the lighter. The layer is held still too, so the stretch of a heavy atom's bond to one of its light atoms can be several times too low. The layer's copies are spectators, and whatever the equation names is added to them. Every structure has that same count, which stay whole on the slab but are arranged anew, and its energy is taken against the layer alone, as its own search arranged it, which needn't be the lowest way. What is added can squeeze the spectators into the rest of a small cell, which can cost more than on a wide face at this coverage. Only a metal atom that is added, bare or in a complex, may bond to spectators, and not if one of its ligands is their like. Any other bond to one counts as another species, and so as another step. Whether such a layer would form, or last at a process's temperature, isn't tested here. Each reactant and product is at its lowest found, in a cell of its own with the whole layer. But MoOF4* was sought by landing the free molecule, so a lower form may lie behind a barrier. A path may pass through such a form, and the values still count from the given one.", "the_layer_alone_in_rev-vdW-DF2": {"copies_by_their_bonds": {"C to 1 Mo": 8, "C to 3 Mo": 4}}, "search": "The learned potential PET-MAD began 18 scans and 40 guesses with the bonds half made, tried tops in 64 further arrangements of the spectators, and refined the lowest. DFT tried 2 of its lowest paths, and a lower one may exist. Moves between sites, of the spectators too, are taken to be faster than the step.", "known_errors": ["Against 15 barriers of small molecules on Ru, Rh, Ir and NiAl, derived from measurements (three are those of functionals that match molecular beams, one of them RPBE), the mean absolute error was 0.41 eV (46% of the mean size) in rev-vdW-DF2, 0.50 (55%) in r²SCAN+rVV10, 0.35 (39%) in optB88-vdW and 0.16 (18%) in RPBE. On average rev-vdW-DF2 put the 7 from the gas 0.56 eV (77%) too low, the 5 splittings on the surface 0.29 eV (31%) too low and the 3 recombinations 0.28 eV (22%) too high. In rev-vdW-DF2, 29 differences between them of over 0.2 eV (0.87 on average) were 58% off, and 86% had the right sign. So rev-vdW-DF2 missed our pass mark (0.2 eV and 25%, with differences under 50% off and 85% right in sign). RPBE met it. Trends between faces are barely tested. No measured case had a halogen, a precursor or a large ligand, or was on Mo or a silicide.", "In all 26 whole reactions that were checked against tabulated enthalpies (of metal halides, carbonyls and RuO₄), all four methods put the way from the gaseous precursor to the film too far uphill, by a mean 1.6 to 1.9 eV a molecule (47% to 57% of the mean size). Their spread doesn't show this error, and how it's shared among the steps is unknown.", "That check is of clean faces. Among spectators only two values were checked, water's binding among O on Ru and CO's barrier to burning among O on Rh (with 0.44 of a layer, against the measured 0.5), and the mean absolute error was 0.18 eV (20% of the mean size) in rev-vdW-DF2, 0.33 (37%) in r²SCAN+rVV10, 0.18 (21%) in optB88-vdW and 0.27 (30%) in RPBE. These are too few for a pass.", "A lower arrangement may exist. A fragment that is no step's reactant has seldom had such a start.", "Of 161 random states and tops on covered faces, a search twice as long from another seed found one lower by over 0.1 eV for 29 (18%), by 1.12 eV at most, and only a higher one for 25. It found one for 1 of the 2 that had none.", "In 14 random cases with no spin in the narrower cells, VASP's r²SCAN+rVV10 gave the saddles' heights over their two ends within 0.008 eV of this program's on average (1.0% of their mean size), and 0.04 eV at worst."], "outcome": "The top is a saddle that was converged on DFT's forces, with a negative curvature along its mode. DFT relaxations from its two sides gave the structures before and after it. Those could stop at 0.05 eV/Å, so either may be a shelf and no true minimum.", "top_above_the_reactants_eV": {"covered": {"rev-vdW-DF2": 0.38, "r²SCAN+rVV10": 0.34, "optB88-vdW": 0.39, "RPBE": 0.39, "range": "0.05 eV, 13% of their mean size (0.05 eV without RPBE)"}, "clean": {"rev-vdW-DF2": 0.18, "r²SCAN+rVV10": 0.09, "optB88-vdW": 0.17, "RPBE": 0.37}}, "top_above_the_free_molecule_eV": {"covered": {"rev-vdW-DF2": -0.54, "r²SCAN+rVV10": -1.07, "optB88-vdW": -0.65, "RPBE": 1.44, "range": "2.51 eV, 271% of their mean size (0.53 eV without RPBE)", "signs": "differ, but only by RPBE's"}, "clean": {"rev-vdW-DF2": -3.43, "r²SCAN+rVV10": -4.1, "optB88-vdW": -3.53, "RPBE": -1.64}}, "rise_of_the_top_from_the_clean_face_eV": {"rev-vdW-DF2": 2.89, "r²SCAN+rVV10": 3.03, "optB88-vdW": 2.88, "RPBE": 3.08, "range": "0.20 eV, 7% of their mean size (0.15 eV without RPBE)", "signs": "agree"}, "rates": {"about": "By transition-state theory, at kT/h over the highest in free energy of the top and the two sides, with no tunnelling, diffusion or count of equivalent paths. Where two fragments meet, a constant is per site, and is to be multiplied by both coverages. The adsorbate's atoms vibrate harmonically on a rigid slab, with imaginary modes and those under 50 cm⁻¹ raised to that, which understates the entropy of what is loosely bound. They leave out the layer's own vibrations and the entropy of its arrangements. The products apart have no energy here, so no rise to them is counted.", "°C": [200, 300, 400], "forward": {"rev-vdW-DF2_zero_point_change_to_the_top_eV": -0.02, "rev-vdW-DF2_prefactor_over_the_top_at_300_°C_per_s": "3.9e+12", "log10_rate_constant_per_s": {"rev-vdW-DF2": [8.7, 9.4, 9.9], "r²SCAN+rVV10": [9.1, 9.7, 10.2], "optB88-vdW": [8.5, 9.3, 9.8], "RPBE": [8.6, 9.3, 9.8], "range": [0.6, 0.4, 0.4], "range_without_RPBE": [0.6, 0.4, 0.4]}}, "from_the_gas": {"about": "Of an ideal gas that is trapped at every collision, and then either leaves or takes this step, on 15 sites a nm². It assumes a free way to where the path begins, which may be a ready hole in the layer, so the real chance may be orders of magnitude lower.", "collisions_per_site_and_s_at_10_Pa": [5900.0, 5400.0, 4900.0], "log10_chance_per_collision_if_the_way_in_is_free": {"rev-vdW-DF2": [-0.3, -0.8, -1.4], "r²SCAN+rVV10": [0.0, 0.0, 0.0], "optB88-vdW": [0.0, -0.2, -0.6], "RPBE": [-21.1, -18.2, -16.2], "range": [21.1, 18.2, 16.2], "range_without_RPBE": [0.3, 0.8, 1.4]}}}, "in_rev-vdW-DF2": {"apart": {"MoOF4*": "F to 1 Mo; F to 2 Mo; Mo to a spectator's O"}, "along_the_path": {"before": {"eV_against_the_top_on_the_structures_mesh": -0.34, "parting_Mo1–F2_Å": 2.04, "bonded": "F to 1 Mo; F to 2 Mo; Mo to a spectator's O"}, "top": {"eV_against_the_top_on_the_structures_mesh": 0.0, "parting_Mo1–F2_Å": 2.64, "bonded": "F to 2 Mo (×2); Mo to a spectator's O"}, "after": {"eV_against_the_top_on_the_structures_mesh": -0.26, "parting_Mo1–F2_Å": 3.43, "bonded": "F to 2 Mo (×2); Mo to a spectator's O (×2)"}}, "at_the_top": {"bonds_to_the_slab_Å": {"F2–Mo(s)": [2.15, 2.26], "F3–Mo(s)": [2.28, 2.28]}, "own_bonds_Å": {"Mo1–F3": 2.21, "Mo1–F4": 1.85, "Mo1–F5": 1.83, "Mo1–O6": 1.66}, "bader_charge_e": -0.45, "bader_charges_e": {"Mo1": 2.66, "F2": -0.71, "F3": -0.72, "F4": -0.54, "F5": -0.52, "O6": -0.62}, "work_function_eV": {"the_layer_alone": 6.63, "with_it": 6.43}, "wavenumbers_cm-1": "52i 75 96 126 142 168 180 202 226 259 286 315 326 340 362 680 697 1025", "to_the_nearest_spectators_Å": ["Mo1–O(l) 1.93", "F3–C(l) 2.65", "F4–O(l) 2.71"], "structure_Å": "Mo1 0.00 0.00 3.69; F2 -1.10 1.36 1.71; F3 -0.44 -1.06 1.81; F4 -1.59 -0.87 4.03; F5 0.94 -0.84 5.02; O6 -0.33 1.49 4.33; Mo(s) -2.56 1.53 -0.01; Mo(s) 0.13 1.49 -0.05; Mo(s) -1.73 -1.08 -0.07; Mo(s) 0.93 -1.15 -0.02; O(l) 1.50 0.36 2.53; C(l) -1.00 -3.65 1.91; O(l) -3.55 -2.27 2.79"}}, "notes": ["MoOF4* is bound differently on the clean face (Mo to 4 Mo; F to 1 Mo (×3); O to 3 Mo), so the two faces' values are of unlike states.", "The two faces' tops are bound in unlike ways, so their difference includes a change of path.", "In RPBE the reactant lies above the free molecule at this structure, so barriers and rates from that state mean little there."], "doubts": ["The barrier to getting through the layer from the gas has no estimate here, and may be what limits this step.", "Some of these results are doubtful; see the notes after them."], "notes_on_the_results": {"doubts": ["In MoOF4* one Mo–F bond is 2.45 Å, against another's 1.84, so that ligand has nearly left.", "On PET-MAD 55 of 112 starts of MoOF4* on the clean face broke up, so it may split as it lands. Its state is only the lowest that stayed whole."]}, "run_times": ["a search for a fragment's layers with the learned potential PET-MAD (104 atoms): 2,762 s on 16 vCPUs (AMD EPYC).", "anneals by molecular dynamics, and relaxations with a learned potential, and not DFT (88 atoms): 91 s on one shared H100.", "relaxations with a learned potential, and not DFT (88 atoms): 1 s on one shared H100.", "rev-vdW-DF2 relaxation of a slab in our DFT code, 4 runs (88 atoms): 81 to 189 s each on 16 vCPUs (AMD EPYC).", "rev-vdW-DF2 single point on a slab in our DFT code, with a search for lower electronic states, 4 runs (88 to 94 atoms): 43 to 550 s each on 16 vCPUs (AMD EPYC, Intel Xeon).", "a search for a fragment's poses with the learned potential PET-MAD (70 atoms): 1,180 s on 16 vCPUs (AMD EPYC).", "a search for a step's saddles with the learned potential PET-MAD, 2 runs (70 to 94 atoms): 605 to 1,663 s each on 16 vCPUs (AMD EPYC).", "a search for a fragment's poses among spectators with the learned potential PET-MAD (94 atoms): 864 s on 16 vCPUs (AMD EPYC).", "rev-vdW-DF2 search for a saddle and its ends in our DFT code, with the learned potential PET-MAD choosing the steps (94 atoms): 2,462 s on 16 vCPUs (Intel Xeon).", "r²SCAN+rVV10 single point on a slab in our DFT code, with a search for lower electronic states, 2 runs (88 to 94 atoms): 214 to 374 s each on 16 vCPUs (AMD EPYC, Intel Xeon).", "optB88-vdW single point on a slab in our DFT code, with a search for lower electronic states, 2 runs (88 to 94 atoms): 65 to 133 s each on 16 vCPUs (AMD EPYC, Intel Xeon).", "RPBE single point on a slab in our DFT code, with a search for lower electronic states, 2 runs (88 to 94 atoms): 53 to 71 s each on 16 vCPUs (AMD EPYC, Intel Xeon).", "rev-vdW-DF2 force constants of an adsorbate by finite differences in our DFT code (94 atoms): 1,560 s on 16 vCPUs (Intel Xeon)."]}